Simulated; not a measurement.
{"formula": "TbS2", "space_group": "P2_1/c", "property": "lattice thermal conductivity", "of": {"temperature_K": 300}, "method": {"name": "the phonons' Boltzmann equation with three-phonon, four-phonon and isotope scattering, and wave-like tunnelling between branches, on forces from r²SCAN", "program": "Our DFT code, phono3py 4.13 and FourPhonon 1.3, with our own scripts for the force constants", "known_error": "In our test of r²SCAN near 300 K on 44 crystals that are bonded in three dimensions, it lay typically 13% above single crystals' measured values and 50% above polycrystals', and one in ten was off by a factor of 2."}, "notes": ["The conductivity is a mean over directions, for the perfect lattice as it is at 0 K, whether or not that survives to this temperature.", "The force constants were fitted to the forces in 118 randomly displaced supercells, with Born charges found by perturbation theory in our DFT code with r²SCAN.", "The strongest bonds set the cubic forces' share, which says little of a loosely held atom.", "The carriers' medians are weighted by the heat that each mode carries, and that of the free path needn't be the product of the other two. These medians follow whichever modes still carry the heat, so more scattering can raise them.", "Branches are counted from the lowest at each wavevector.", "The phonons' mesh has 735 wavevectors, and a listed mode's share of the heat is that of all its equivalent wavevectors together. The modes nearest Γ also stand for the longer waves that the mesh misses, so their shares, and those of the lowest frequencies, depend on the mesh.", "Tunnelling between branches is in the conductivity, and is left out of the shares of the heat and of the medians.", "The 4f levels of Tb, which scatter phonons and hold heat in a real crystal, are left out.", "An element's sites are numbered in the order in which the structure lists them.", "Wavevectors q are in the reciprocal axes of the conventional cell.", "Our tests of these vibrations against measurement had no crystal with a partly filled 4f shell in the core.", "The remaining notes are on the crystal's structure and ground state.", "Tb is calculated as trivalent, with its 4f electrons held in the core, so their moment and levels are left out. Its PAW file is pslibrary's, regenerated with an added f projector that was set by agreement with VASP."], "structure": {"cell": {"a": 7.911, "b": 3.918, "c": 7.863, "beta": 90.13}, "sites": [["Tb", "4e", 0.2249, 0.2116, 0.3709], ["S", "4e", 0.1315, 0.7385, 0.1256], ["S", "4e", 0.4967, 0.6604, 0.3897]], "relaxed_in": "r²SCAN", "starting_structure": "a calculated one from the Materials Project"}, "values": {"conductivity_W_per_m_K": 2.9, "conductivity_by_axis_W_per_m_K": {"a": 2.8, "b": 3.0, "c": 2.9}, "principal_conductivities_W_per_m_K": [2.7, 2.9, 3.0], "isotopically_pure_conductivity_W_per_m_K": 2.9, "conductivity_in_100_nm_grains_W_per_m_K": 2.1, "conductivity_by_axis_within_one_100_nm_grain_W_per_m_K": {"a": 1.9, "b": 2.3, "c": 2.1}, "frequency_below_which_heat_is_carried_in_100_nm_grains_cm-1": {"50%": 66, "90%": 160}, "percent_of_heat_by_the_lowest_three_branches_in_100_nm_grains": 54, "lattice_thermal_diffusivity_mm2_per_s": 1.5, "isochoric_heat_capacity_MJ_per_m3_K": 1.87, "heat_carriers": {"median_free_path_nm": 20, "median_speed_km_per_s": 2.4, "median_lifetime_ps": 8.4, "percent_of_heat_capacity_that_carries_half_the_heat": 1.0}, "frequency_below_which_heat_is_carried_cm-1": {"50%": 51, "90%": 133}, "percent_of_heat_by_frequency_cm-1": {"0 to 25": 13, "25 to 50": 37, "50 to 75": 18, "75 to 100": 11, "100 to 125": 9, "125 to 150": 5, "150 to 175": 1, "175 to 200": 1, "200 to 225": 1, "over 225": 4}, "percent_of_heat_by_branch": {"1": 21, "2": 21, "3": 24, "4": 3, "5": 2, "6": 1, "7 to 36": 28}, "modes_that_carry_the_most_heat": [{"branch": 3, "at": "q = (1/7, 0, 0)", "equivalent_wavevectors": 2, "frequency_cm-1": 32, "speed_km_per_s": 5.2, "lifetime_ps": 56, "percent_of_heat": 4.9}, {"branch": 3, "at": "q = (0, 1/15, 0)", "equivalent_wavevectors": 2, "frequency_cm-1": 27, "speed_km_per_s": 4.7, "lifetime_ps": 44, "percent_of_heat": 2.9}, {"branch": 3, "at": "q = (0, 0, 1/7)", "equivalent_wavevectors": 2, "frequency_cm-1": 29, "speed_km_per_s": 4.7, "lifetime_ps": 35, "percent_of_heat": 2.5}, {"branch": 3, "at": "q = (1/7, 1/15, 0)", "equivalent_wavevectors": 4, "frequency_cm-1": 41, "speed_km_per_s": 4.8, "lifetime_ps": 20, "percent_of_heat": 2.4}, {"branch": 2, "at": "q = (0, 1/15, 1/7)", "equivalent_wavevectors": 4, "frequency_cm-1": 22, "speed_km_per_s": 2.6, "lifetime_ps": 61, "percent_of_heat": 2.3}, {"branch": 3, "at": "q = (1/7, 0, 1/7)", "equivalent_wavevectors": 2, "frequency_cm-1": 42, "speed_km_per_s": 4.8, "lifetime_ps": 24, "percent_of_heat": 1.5}, {"branch": 1, "at": "q = (0, 0, 1/7)", "equivalent_wavevectors": 2, "frequency_cm-1": 15, "speed_km_per_s": 2.5, "lifetime_ps": 67, "percent_of_heat": 1.4}, {"branch": 1, "at": "q = (1/7, 1/15, 0)", "equivalent_wavevectors": 4, "frequency_cm-1": 22, "speed_km_per_s": 2.8, "lifetime_ps": 33, "percent_of_heat": 1.4}], "heat_capacity_weighted_anharmonic_linewidth_percent_of_frequency": 1.9, "cubic_forces_at_classical_thermal_displacements_percent_of_harmonic": 15, "four_phonon_percent_of_heat_carrying_phonons_scattering": 5, "tunnelling_percent_of_conductivity": 6}, "ground_state": {"method": "r²SCAN", "program": "our DFT code", "energy_above_hull_meV_per_atom": 0, "magnetic_order_without_4f_moments": "none"}, "notes_on_the_results": {"notes": ["The direction of the lowest principal value lies 33° from a.", "The conductivity would be 5% higher without four-phonon scattering, and unchanged in the relaxation-time approximation.", "Our own correction for the longest sound waves, which phono3py's mesh samples poorly, gives 13% of the conductivity.", "The grains' walls are taken to scatter every phonon. The conductivity in grains includes 0.16 W/(m K) of tunnelling, which was calculated again with the walls' scattering added to the modes' widths. The values by axis within one grain include tunnelling.", "Tunnelling isn't calculated again for the mean values without four-phonon scattering and with one isotope of each element, but is held at 0.16 W/(m K).", "By the fitted force constants, the lowest optical mode at Γ is 67 cm⁻¹, moving the atoms mostly along c, with 96% of its kinetic energy on Tb; and the lowest mode of the waves that double the cell, at q = (1/2, 0, 0), is 45 cm⁻¹, moving the atoms mostly along c, with 85% of its kinetic energy on Tb and 15% on S (15% on S1). A mode can be low because its atoms are heavy, so these shares needn't show which atom is held most loosely.", "A separate calculation of its harmonic spectrum, by frozen waves, found no imaginary mode at its own wavevectors.", "The remaining notes are on the crystal's structure and ground state.", "At its size, the gap in r²SCAN is typically 20 to 40% too narrow, by our tests, and can be under half the real one."]}, "run_times": {"this_property": ["Drawing of randomly displaced supercells: 1 s on 4 vCPUs (Intel Xeon).", "Our DFT code, r²SCAN single point, 28 runs: from 15 s (36 atoms, 2×2×2 k-mesh) to 38 s (36 atoms, 10 k-points) on 4 vCPUs (AMD EPYC), summing to 10 min.", "Our DFT code, r²SCAN single point, 94 runs: from 9 s (60 atoms, 4 k-points) to 24 s (60 atoms, 2×2×2 k-mesh) on 16 vCPUs, summing to 22 min.", "Our DFT code, r²SCAN DFPT permittivity and Born charges with their ground state (12 atoms, 90 k-points, 360-point k-mesh for the field's response in a reduced basis, 1,440-point k-mesh for the sum of the electric susceptibility): 3.4 min on 16 vCPUs (AMD EPYC).", "phono3py and FourPhonon, phonon Boltzmann transport with three-phonon scattering and randomly sampled four-phonon processes, after a fit of force constants to given forces (12 atoms, 735 three-phonon q-points): 5.5 min on 16 vCPUs (AMD EPYC).", "Together these used 8.9 vCPU-hours."]}}